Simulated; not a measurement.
{"formula": "NaInS2", "space_group": "R-3m", "property": "phonon spectrum", "method": {"name": "harmonic phonons by finite displacements in r²SCAN", "program": "The DFT code for the forces and phonopy 4.13 for the interpolation, with our own scripts for the force constants and sums", "known_error": "In our tests of r²SCAN on insulators without moments, the highest optical frequency at Γ, without any longitudinal shift, was typically 1.3% from the measured one (91 crystals) and the entropy at 298 K 1.2% (62), with nine in ten within about 6 and 4%, but one soft polar mode was 30% too low."}, "notes": ["The force constants are from frozen waves at 8 distinct wavevectors, on a superlattice that is at least 15 Å across.", "The LO–TO splitting is from Born charges and ε∞ found by perturbation theory with r²SCAN.", "The optical frequencies at Γ are without the shift of the longitudinal modes.", "The sums over the modes are given whether or not the crystal survives to each temperature, and leave out anharmonicity and thermal expansion.", "An instability between the calculated wavevectors could be missed, as could a weak one to a uniform strain.", "The Debye temperature is that of a Debye spectrum with the same mean frequency, and can lie far from the usual one, which rests on the sound waves.", "The dispersion's lines are in the reciprocal axes of the conventional cell, and run from Γ up to the wave that doubles the primitive cell. A point with * is interpolated, which is least sure for the lowest branches, and can make a real mode imaginary. At ζ = 0 the longitudinal modes have their shift for that direction.", "Wavevectors q are in the reciprocal axes of the conventional cell.", "The remaining notes are on the crystal's structure and ground state.", "The gap in r²SCAN is typically 20 to 30% too narrow, by our tests."], "caution": "The crystal's structure or ground state is in some doubt; see the notes after the results.", "structure": {"cell": {"a": 3.822, "c": 19.915}, "sites": [["Na", "3a", 0, 0, 0], ["In", "3b", 0, 0, 0.5], ["S", "6c", 0, 0, 0.24]], "relaxed_in": "r²SCAN", "starting_structure": "a measured one from the Crystallography Open Database"}, "values": {"has_imaginary_modes": false, "highest_frequency_cm-1": 316, "optical_frequencies_at_gamma_cm-1": [124, 124, 167, 167, 183, 184, 184, 261, 292], "highest_longitudinal_frequency_at_gamma_cm-1": 316, "frequencies_at_zone_boundary_cm-1": {"q = (0, 0, 3/2)": [47, 47, 78, 110, 110, 177, 177, 179, 179, 196, 307, 309], "q = (0, 1/2, 1)": [76, 81, 122, 131, 156, 163, 195, 201, 228, 246, 281, 287], "q = (1/2, 0, 1/2)": [83, 86, 120, 153, 153, 172, 182, 216, 220, 250, 275, 287]}, "dispersion_cm-1": {"(ζ, 0, 0)": {"ζ = 0": [0, 0, 0, 124, 124, 167, 167, 183, 184, 261, 292, 304], "ζ = 3/8*": [80, 83, 119, 133, 157, 171, 180, 207, 217, 257, 277, 290], "ζ = 3/4": [61, 66, 99, 127, 150, 165, 179, 210, 216, 259, 270, 285], "ζ = 9/8*": [54, 56, 76, 111, 129, 171, 181, 187, 193, 226, 294, 302], "ζ = 3/2": [76, 81, 122, 131, 156, 163, 195, 201, 228, 246, 281, 287]}, "(ζ, ζ, 0)": {"ζ = 0": [0, 0, 0, 124, 124, 167, 167, 183, 184, 261, 292, 304], "ζ = 1/6*": [68, 80, 114, 128, 146, 163, 189, 204, 215, 257, 279, 289], "ζ = 1/4": [80, 103, 122, 141, 155, 170, 189, 226, 226, 264, 272, 279], "ζ = 1/3*": [84, 117, 118, 151, 161, 161, 208, 210, 231, 269, 274, 275], "ζ = 1/2": [76, 81, 122, 131, 156, 163, 195, 201, 228, 246, 281, 287]}, "(0, 0, ζ)": {"ζ = 0": [0, 0, 0, 124, 124, 167, 167, 184, 184, 220, 292, 316], "ζ = 3/8*": [17, 17, 28, 121, 121, 169, 169, 183, 183, 217, 294, 315], "ζ = 3/4*": [32, 32, 53, 116, 116, 172, 172, 182, 182, 208, 299, 314], "ζ = 9/8*": [43, 43, 71, 112, 112, 176, 176, 180, 180, 200, 303, 311], "ζ = 3/2": [47, 47, 78, 110, 110, 177, 177, 179, 179, 196, 307, 309]}}, "density_of_states": {"bin_width_cm-1": 20, "percent_of_modes": [0, 0, 2, 8, 7, 5, 11, 8, 11, 8, 10, 5, 6, 8, 9, 1]}, "mean_frequency_cm-1": 179, "mean_frequency_by_element_cm-1": {"Na": 153, "In": 118, "S": 222}, "debye_temperature_of_the_mean_frequency_K": 343, "widest_gap_cm-1": 0, "zero_point_energy_meV_per_atom": 33.2, "vibrational_free_energy_meV_per_atom": {"50 K": 33, "100 K": 30, "200 K": 12, "298 K": -16, "600 K": -145, "1000 K": -375}, "vibrational_entropy_J_per_K_mol_atoms": {"50 K": 2.8, "100 K": 10.0, "200 K": 22.9, "298 K": 31.9, "600 K": 48.7, "1000 K": 61.3}, "isochoric_heat_capacity_J_per_K_mol_atoms": {"50 K": 6.2, "100 K": 14.9, "200 K": 21.5, "298 K": 23.3, "600 K": 24.5, "1000 K": 24.8}, "isochoric_specific_heat_at_298_K_J_per_g_K": 0.461, "mean_on_site_force_constant_N_per_m": {"Na": 33, "In": 118, "S": 100}, "rms_displacement_along_one_axis_at_298_K_Å": {"Na": 0.131, "In": 0.093, "S": 0.093}, "rms_displacement_along_one_axis_at_0_K_Å": {"Na": 0.071, "In": 0.039, "S": 0.052}, "rms_displacement_by_axis_at_298_K_Å": {"Na": {"c": 0.123, "perpendicular to c": 0.134}, "In": {"c": 0.106, "perpendicular to c": 0.086}, "S": {"c": 0.095, "perpendicular to c": 0.092}}}, "measured": ["Measured on NaInS2 (rhombohedral layered, R-3m): highest zone-centre phonon 293 cm⁻¹ (film, 300 K, Raman)."], "ground_state": {"method": "r²SCAN", "program": "dft", "energy_above_hull_meV_per_atom": 0, "magnetic_order": "none"}, "notes_on_the_results": {"notes": ["The zone's boundary is listed only where a wave doubles the cell. The softest mode there has 73% of its kinetic energy on In and 27% on S, and moves the atoms mostly perpendicular to c. In moves furthest.", "The spectrum has no gap wider than 6 cm⁻¹.", "The remaining notes are on the crystal's structure and ground state.", "Learned potentials relaxed some other structures of this formula and put them higher, and DFT didn't calculate them, so one may still be lower."]}, "run_times": {"this_property": ["r²SCAN single point, 19 runs: from 5 s (4 atoms, 256 k-points) to 18 s (8 atoms, 128 k-points) on 4 vCPUs (AMD EPYC), summing to 4.3 min.", "r²SCAN single point, 15 runs (16 atoms, 64 k-points): 8 to 13 s each on 16 vCPUs (AMD EPYC), summing to 2.4 min.", "r²SCAN DFPT permittivity and Born charges with their ground state (4 atoms, 196 k-points, further k-points of its own for the field's response): 26 s on 4 vCPUs (AMD EPYC).", "phonopy, phonon spectrum and thermal properties from given force constants (4 atoms): 2 s on 4 vCPUs (Intel Xeon).", "phonopy, phonon density of states from given force constants (4 atoms): 2 s on 4 vCPUs (Intel Xeon).", "phonopy, phonon dispersion from given force constants (4 atoms): 2 s on 4 vCPUs (Intel Xeon).", "Together these used 58 vCPU-minutes."]}}